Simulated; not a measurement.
{"formula": "Sr3B6O11F2", "space_group": "P2_1", "property": "effective masses", "method": {"name": "r²SCAN without spin–orbit coupling or phonons, as the bare bands' conductivity masses, averaged over each edge's carriers at 300 K", "program": "The DFT code and BoltzTraP2 26.3.1", "known_error": "We have no test on bands as narrow as its holes', whose masses depend strongly on the functional, and whose real carriers often hop as small polarons, while in our tests the electrons' masses of 12 semiconductors were 8% off HSE06's."}, "notes": ["A carrier's mass is the harmonic mean over directions.", "The distance to the next band is the least at one k-point, among the states within 0.1 eV of the edge.", "A density-of-states mass gives the effective density of states at 300 K, and can lie under the conductivity mass where a band isn't parabolic.", "Values are capped at 50 mₑ. A heavier mass is only rough, and the interpolation's noise can make it far too light.", "The remaining notes are on the crystal's structure and ground state.", "The gap in r²SCAN is typically 20 to 30% too narrow, by our tests."], "values": {"electron_mass_mₑ": 0.63, "electron_masses_by_direction_mₑ": {"at 16° from c": 0.55, "at 16° from the normal to the bc plane": 0.66, "along b": 0.7}, "electron_density_of_states_mass_mₑ": 0.62, "effective_density_of_conduction_states_at_300_K_per_cm3": 1.2e+19, "conduction_bottom_at": "Γ", "distance_to_the_next_conduction_band_eV": 0.91, "hole_mass_mₑ": 35, "hole_masses_by_direction_mₑ": {"along b": 19, "at 4° from a": 49, "at 4° from the normal to the ab plane": "over 50"}, "hole_density_of_states_mass_mₑ": 15, "effective_density_of_valence_states_at_300_K_per_cm3": 1.4e+21, "valence_top_at": "Γ", "distance_to_the_next_valence_band_eV": 0.0}, "structure": {"cell": {"a": 6.386, "b": 8.251, "c": 9.391, "beta": 101.55}, "sites": [["Sr", "2a", 0.0192, 0, 0.2369], ["Sr", "2a", 0.4354, 0.6391, 0.4683], ["Sr", "2a", 0.4536, 0.1555, 0.9474], ["B", "2a", 0.0094, 0.3154, 0.4439], ["B", "2a", 0.0698, 0.6382, 0.1436], ["B", "2a", 0.1044, 0.8607, 0.9369], ["B", "2a", 0.1078, 0.0988, 0.6272], ["B", "2a", 0.27, 0.3782, 0.2101], ["B", "2a", 0.3289, 0.8543, 0.7334], ["O", "2a", 0.0135, 0.1935, 0.7277], ["O", "2a", 0.0518, 0.4772, 0.4487], ["O", "2a", 0.0779, 0.0367, 0.9571], ["O", "2a", 0.0881, 0.292, 0.1628], ["O", "2a", 0.136, 0.7843, 0.079], ["O", "2a", 0.1622, 0.2111, 0.5148], ["O", "2a", 0.1809, 0.7518, 0.6281], ["O", "2a", 0.2726, 0.5435, 0.2003], ["O", "2a", 0.2959, 0.8265, 0.8785], ["O", "2a", 0.3075, 0.0237, 0.692], ["O", "2a", 0.4518, 0.295, 0.2727], ["F", "2a", 0.3357, 0.4404, 0.9021], ["F", "2a", 0.3722, 0.9209, 0.3884]], "relaxed_in": "r²SCAN", "starting_structure": "a measured one from the Crystallography Open Database"}, "ground_state": {"method": "r²SCAN", "program": "dft", "energy_above_hull_meV_per_atom": 0, "magnetic_order": "none"}, "notes_on_the_results": {"notes": ["Holes, whose edge lies at Γ: 19.4 mₑ along b, 48.7 at 4° from a and 78 at 4° from the normal to the ab plane, with a harmonic mean of 35.4. Their density-of-states mass, with all bands and valleys, is 14.7 mₑ. At the edge's own wavevector, the next band lies 0.10 eV lower. Among the states within 0.1 eV of the edge, that vertical distance falls to zero."]}, "run_times": {"this_property": ["r²SCAN single point with band energies, 5 runs (44 atoms, 24 k-points): from 33 s (bands at 40 k-points) to 1.9 min (bands at 320 k-points) on 16 vCPUs (AMD EPYC), summing to 6.9 min.", "BoltzTraP2, band interpolation and Boltzmann transport (44 atoms, 5 bands, 291 irreducible k-points): 4 s on 4 vCPUs (AMD EPYC).", "Together these used 1.8 vCPU-hours."]}}